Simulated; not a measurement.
{"formula": "YNiZn", "space_group": "Pmma", "property": "optical response and colour of a metal", "method": {"name": "r²SCAN", "program": "dft", "known_error": "In our tests on 21 metals, its reflectance near 633 nm missed the measured one by 4 percentage points in the median, but by 19 to 28 in copper, TiN and AuAl₂, and in an earlier test by 38 in VN."}, "notes": ["The spectrum is that of independent particles, without local fields or spin–orbit coupling. The free electrons' damping isn't calculated, but taken as 0.1 eV. The transitions between bands are smeared by 0.1 eV, and their lifetimes, which would smooth peaks and dips, are left out.", "A reflectance is a flat surface's at normal incidence, and the colour is that of its mirror reflection in daylight. They and ε are means over polarisations. The film is free-standing and has that mean ε, and the sunlight is AM1.5G. The sphere is far smaller than the wavelength, and a value for a range is a mean over photon energy.", "The lowest plasmon is taken as the first energy at which ε₁ rises through zero with an ε₂ under 2, or under 5 if that zero is sharp. The strongest peak of energy loss can lie far higher. Over 8 eV ε₁ often grazes zero, so the plasmon can be many eV wide, and another zero could have counted. Its energy hasn't been tested against measurement."], "caution": "The crystal's structure or ground state is in some doubt; see the notes after the results.", "structure": {"cell": {"a": 12.123, "b": 3.81, "c": 6.962}, "sites": [["Y", "2e", 0.25, 0, 0.13], ["Y", "4i", 0.0442, 0, 0.7448], ["Ni", "2e", 0.25, 0, 0.5481], ["Ni", "4j", 0.0912, 0.5, 0.0484], ["Zn", "2f", 0.25, 0.5, 0.7833], ["Zn", "4j", 0.1363, 0.5, 0.419]], "relaxed_in": "r²SCAN", "starting_structure": "a calculated one from the Alexandria database"}, "values": {"unscreened_plasma_energy_of_free_electrons_eV": 3.54, "least_unscreened_plasma_energy_over_polarisations_eV": 2.75, "polarisation_of_plasmon_and_onset": "along b", "lowest_plasmon_eV": 13.79, "interband_onset_eV": null, "reflectance_percent": {"450 nm": 55, "550 nm": 56, "633 nm": 59, "650 nm": 60}, "permittivity_at_633_nm": {"ε1": -6.0, "ε2": 18}, "interband_ε2": {"0.5 eV": 94, "0.75 eV": 67, "1 eV": 39, "1.25 eV": 25, "1.5 eV": 22, "2 eV": 17, "3 eV": 11, "5 eV": 5.2}, "plasmonic_quality_−ε1/ε2_at_633_nm": 0.34, "colour_CIELAB": {"L*": 80, "a*": 2, "b*": 2, "C*": 2}, "sunlight_absorbed_by_an_opaque_piece_percent": 36, "daylight_through_a_10_nm_film_percent": 27, "width_of_hyperbolic_range_eV": 0.0, "absorption_of_a_small_sphere_in_water_um2_per_um3": {"400 to 700 nm": 18, "700 to 1350 nm": 5.3}, "mean_interband_ε2_from_800_to_2500_nm": 45}, "ground_state": {"method": "r²SCAN", "program": "dft", "energy_above_hull_meV_per_atom": 15, "magnetic_order": "none"}, "notes_on_the_results": {"notes": ["The free electrons' plasma energy is 3.54 eV (3.5 along a, 4.2 along b and 2.7 along c). The plasmon is given for light polarised along b, where the crystal conducts best. With the transitions between bands, the lowest plasmon lies at 13.79 eV, where that polarisation's ε₁ rises through zero and ε₂, with the free electrons' part, is 0.61.", "For light polarised along b, the ε₂ of the transitions between bands is already over 1 at 0.3 eV, the lowest energy that is looked at, so no onset is given. A clear window, in which it stays under 1 just above the plasmon, is looked for only where the plasmon lies under 5 eV.", "At 633 nm, depending on the polarisation, it reflects 60% along a, 61% along b and 57% along c, a contrast of 4 points.", "The absorption of a small sphere of it in water has no strong, clear peak between 0.5 and 5 eV, but rises to 96 μm² per μm³ by 5 eV. The sphere's plasmon needs ε₁ near −3.5 and a small ε₂.", "The remaining notes are on the crystal's structure and ground state.", "The crystal lies 15 meV per atom above another structure of this formula, one built by analogy with a form of YPdZn, in space group Pnma."]}, "run_times": {"this_property": ["r²SCAN single point with independent-particle optics (18 atoms, 210 k-points, 105-point k-mesh for the optics, 283 bands, k·p interpolation between the k-points): 43 s on 16 vCPUs (AMD EPYC)."]}}